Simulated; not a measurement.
{"formula": "CuZnGaSe3", "space_group": "Cm", "property": "elastic stiffness", "method": {"name": "r²SCAN, from the stresses under strains of about 1% with the atoms relaxed, at 0 K", "program": "dft", "known_error": "In our tests of r²SCAN on semiconductors and insulators without moments, the bulk modulus was typically 6% from the measured one (167 crystals), and the shear modulus 4%, mostly too high (57)."}, "notes": ["The constants are the independent ones, in Voigt's notation, with x along a and y in the plane of a and b.", "The first three moduli are a polycrystal's, as Hill's means of Reuss's and Voigt's bounds, and they give the sound speeds and the Debye temperature. The hydrostatic bulk modulus is a single crystal's, in the limit of zero pressure. The minimum conductivity is Cahill's estimate of what vibrations alone would carry in the same solid fully disordered, at high temperature, and isn't the crystal's.", "An elastically stable crystal can still have unstable vibrations.", "The remaining notes are on the crystal's structure and ground state.", "r²SCAN puts Cu's and Ag's filled d levels too high, so such a compound's gap is typically 0.6 to 1.1 eV too narrow, and can close."], "structure": {"cell": {"a": 13.153, "b": 3.971, "c": 5.63, "beta": 115.33}, "sites": [["Cu", "2a", 0, 0, 0], ["Zn", "2a", 0.3358, 0, 0.3422], ["Ga", "2a", 0.6635, 0, 0.6838], ["Se", "2a", 0.1636, 0, 0.4212], ["Se", "2a", 0.4996, 0, 0.763], ["Se", "2a", 0.8347, 0, 0.0857]], "relaxed_in": "r²SCAN", "starting_structure": "a calculated one from the Materials Project"}, "values": {"bulk_modulus_GPa": 67.4, "shear_modulus_GPa": 30.8, "young_modulus_GPa": 80.1, "poisson_ratio": 0.3, "elastically_stable": true, "elastic_constants_GPa": {"C11": 124, "C12": 35.8, "C13": 43.3, "C22": 114, "C23": 50.9, "C33": 109, "C44": 37.3, "C55": 32.3, "C66": 23.3, "C15": -3.0, "C25": -9.0, "C35": 13.6, "C46": -8.9}, "density_g_per_cm3": 5.44, "hydrostatic_bulk_modulus_GPa": 67.4, "bulk_modulus_bounds_GPa": [67.4, 67.4], "shear_modulus_bounds_GPa": [28.5, 33.0], "universal_anisotropy_index": 0.8, "bulk_over_shear_modulus": 2.19, "young_moduli_along_x_y_z_GPa": [103, 81.5, 70.1], "linear_compressibilities_along_x_y_z_per_TPa": [4.92, 5.03, 4.88], "longitudinal_sound_speed_km_per_s": 4.46, "transverse_sound_speed_km_per_s": 2.38, "mean_sound_speed_km_per_s": 2.66, "debye_temperature_K": 282, "minimum_lattice_thermal_conductivity_W_per_m_K": 0.65}, "ground_state": {"method": "r²SCAN", "program": "dft", "energy_above_hull_meV_per_atom": 15, "magnetic_order": "none"}, "run_times": {"this_property": ["r²SCAN relaxation in a fixed cell for the elastic constants, 8 runs (6 atoms, 3,468 k-points): from 4.2 min (5 steps) to 10 min (6 steps) on 16 vCPUs (AMD EPYC), summing to 56 min."]}}